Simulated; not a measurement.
{"formula": "C17H15NO3", "space_group": "P-1", "property": "relaxed structure and formation energy", "method": {"name": "r²SCAN+rVV10", "program": "dft", "known_error": "On molecular and organic crystals with hydrogen in our tests, none with a Hubbard U, it put 14 formation energies 0.1 eV per atom below their measured enthalpies, and made volumes 5% too small, on average. Its competing phases and elements may have used any of our builds. Put on one zero, their energies agreed within 0.13 meV per atom in nine of ten, but about one magnetic run in fifty ended in another state."}, "notes": ["The hull is built from a list of measured and predicted phases of these elements, in the same method. Most of those were relaxed by a learned potential and then loosely by DFT, which in a few left the potential's cell as it was.", "The formation energy leaves out zero-point energy, which matters with so much hydrogen.", "The cohesive energy is relative to free atoms, and not to free molecules.", "An organic compound can lie far above the hull and still keep, since its bonds change only over high barriers.", "The groups are judged by their atoms' distances, and leave out bonds to metals.", "A label such as C1 counts that element's sites, in the structure's order.", "The formation energy is relative to graphite, H₂ molecules, O₂ molecules and N₂ molecules.", "Our list of phases has no other structure of this formula, so none was compared.", "In a crystal of molecules, the gap in r²SCAN+rVV10 was typically 35 to 45% narrower than by G₀W₀ in our tests."], "structure": {"cell": {"a": 7.779, "b": 8.216, "c": 12.362, "alpha": 106.58, "beta": 89.87, "gamma": 118.26}, "sites": [["C", "2i", 0.0014, 0.0507, 0.3455], ["C", "2i", 0.0685, 0.3388, 0.5501], ["C", "2i", 0.1067, 0.7486, 0.5244], ["C", "2i", 0.1399, 0.8908, 0.6287], ["C", "2i", 0.175, 0.1376, 0.4208], ["C", "2i", 0.169, 0.4365, 0.2333], ["C", "2i", 0.1745, 0.2837, 0.148], ["C", "2i", 0.2129, 0.2851, 0.5234], ["C", "2i", 0.1958, 0.6014, 0.2116], ["C", "2i", 0.2073, 0.2974, 0.041], ["C", "2i", 0.2288, 0.6159, 0.1024], ["C", "2i", 0.2361, 0.4646, 0.0151], ["C", "2i", 0.2742, 0.4864, 0.9071], ["C", "2i", 0.2872, 0.7968, 0.9746], ["C", "2i", 0.2981, 0.6517, 0.8878], ["C", "2i", 0.314, 0.9732, 0.7163], ["C", "2i", 0.4035, 0.3816, 0.6026], ["H", "2i", -0.0233, 0.9403, 0.2648], ["H", "2i", 0.0957, 0.4529, 0.6297], ["H", "2i", 0.1433, 0.4231, 0.3174], ["H", "2i", 0.1555, 0.1558, 0.1667], ["H", "2i", 0.191, 0.7195, 0.276], ["H", "2i", 0.2165, 0.7038, 0.5038], ["H", "2i", 0.2138, 0.1826, 0.9742], ["H", "2i", 0.2848, 0.0928, 0.3998], ["H", "2i", 0.2856, 0.3724, 0.8425], ["H", "2i", 0.3052, 0.9301, 0.9644], ["H", "2i", 0.3282, 0.6759, 0.8066], ["H", "2i", 0.3858, 0.3188, 0.6717], ["H", "2i", 0.459, 0.5381, 0.6421], ["H", "2i", 0.4418, 0.0224, 0.25], ["H", "2i", 0.5164, 0.362, 0.5575], ["O", "2i", 0.2581, 0.9249, 0.1597], ["O", "2i", 0.3382, 0.0883, 0.8109], ["O", "2i", 0.4402, 0.9089, 0.685], ["N", "2i", 0.2575, 0.7811, 0.0785]], "relaxed_in": "r²SCAN+rVV10", "before_relaxation": {"source": "a measured one from the Crystallography Open Database", "space_group": "P-1", "cell": {"a": 7.773, "b": 8.309, "c": 12.991, "alpha": 106.37, "beta": 91.2, "gamma": 115.57}, "sites": [["C", "2i", 0.0129, 0.063, 0.3414], ["C", "2i", 0.0493, 0.3188, 0.5394], ["C", "2i", 0.1151, 0.7585, 0.5372], ["C", "2i", 0.1349, 0.8871, 0.6366], ["C", "2i", 0.1755, 0.1407, 0.4183], ["C", "2i", 0.1834, 0.4398, 0.224], ["C", "2i", 0.1856, 0.2912, 0.1424], ["C", "2i", 0.1987, 0.2726, 0.5173], ["C", "2i", 0.2084, 0.6015, 0.2052], ["C", "2i", 0.2125, 0.303, 0.0409], ["C", "2i", 0.2341, 0.6139, 0.101], ["C", "2i", 0.2372, 0.4649, 0.0169], ["C", "2i", 0.2685, 0.4866, 0.9139], ["C", "2i", 0.2854, 0.7903, 0.9801], ["C", "2i", 0.2903, 0.6456, 0.8967], ["C", "2i", 0.3039, 0.9667, 0.7248], ["C", "2i", 0.3795, 0.3614, 0.6014], ["H", "2i", 0.0018, 0.9769, 0.2747], ["H", "2i", 0.0595, 0.4031, 0.6067], ["H", "2i", 0.1646, 0.429, 0.2927], ["H", "2i", 0.1686, 0.1826, 0.1571], ["H", "2i", 0.2082, 0.701, 0.2605], ["H", "2i", 0.2128, 0.7236, 0.5216], ["H", "2i", 0.2144, 0.2027, 0.9872], ["H", "2i", 0.2719, 0.1037, 0.4034], ["H", "2i", 0.2741, 0.3908, 0.8582], ["H", "2i", 0.2999, 0.8993, 0.9668], ["H", "2i", 0.3087, 0.6589, 0.8285], ["H", "2i", 0.3467, 0.3244, 0.6647], ["H", "2i", 0.4355, 0.4962, 0.6211], ["H", "2i", 0.4641, 0.021, 0.2593], ["H", "2i", 0.471, 0.3201, 0.5715], ["O", "2i", 0.26, 0.9184, 0.1583], ["O", "2i", 0.32, 0.0731, 0.8134], ["O", "2i", 0.4367, 0.9128, 0.6958], ["N", "2i", 0.2603, 0.7756, 0.0791]]}}, "values": {"formation_energy_eV_per_atom": -0.154, "energy_above_hull_meV_per_atom": 209, "cohesive_energy_eV_per_atom": 5.14, "band_gap_eV": 2.44, "gap_is_direct": false, "least_direct_gap_eV": 2.58, "density_g_per_cm3": 1.42, "volume_Å3_per_atom": 9.15, "magnetic_order": "none", "covalent_groups_of_non_metals_per_formula_unit": {"C8H8O2": 1, "C9H7NO": 1}, "dimensions_of_bonding": 0, "is_polar": false, "nearest_neighbours_Å": {"H–O": 1.03, "C–H": 1.08, "C–O": 1.22, "O–N": 1.31, "C–N": 1.34, "C–C": 1.37}, "neighbours": {"C1, C2, C3, C5, C6, C7, C9, C10, C13 and C15": "1 H at 1.08 to 1.09 Å and 2 C at 1.37 to 1.41 Å (C–C–C 119 to 121°)", "C4, C8 and C12": "3 C at 1.40 to 1.50 Å", "C11": "1 N at 1.39 Å and 2 C at 1.40 and 1.42 Å", "C14": "1 H at 1.08 Å, 1 N at 1.34 Å and 1 C at 1.39 Å (N–C–C 121°)", "C16": "2 O at 1.22 and 1.33 Å (123° apart) and 1 C at 1.48 Å", "C17": "3 H at 1.09 Å and 1 C at 1.50 Å", "H1, H2, H3, H4, H5, H6, H7, H8, H9, H10, H11, H12, H13 and H15": "1 C at 1.08 to 1.09 Å", "H14": "1 O at 1.03 Å, facing 1 O at 1.53 Å (O–H···O 176°)", "O1": "1 N at 1.31 Å", "O2": "1 C at 1.22 Å", "O3": "1 H at 1.03 Å and 1 C at 1.33 Å", "N": "1 O at 1.31 Å and 2 C at 1.34 and 1.39 Å"}, "lowest_mixture_of_other_formulas": [{"formula": "C", "share_of_atoms": 0.431}, {"formula": "CH4", "space_group": "I-43m", "share_of_atoms": 0.208, "formation_energy_eV_per_atom": -0.258, "structure_is_from": "the Materials Project"}, {"formula": "NH3·H2O", "space_group": "Pbca", "share_of_atoms": 0.194, "formation_energy_eV_per_atom": -0.675}, {"formula": "H2O", "space_group": "R-3", "share_of_atoms": 0.167, "formation_energy_eV_per_atom": -1.067, "structure_is_from": "the Materials Project"}], "energy_above_that_mixture_meV_per_atom": 209}, "measured": ["The calculation began from the structure of COD 4304166 (Inorganic Chemistry, 2008, doi:10.1021/ic701639n)."], "notes_on_the_results": {"notes": ["DFT reaches this structure both by itself and after a learned potential has taken the relaxation's first steps. No distortion of lower symmetry was looked for, except any that an order of spins or orbitals brings, so the crystal may be unstable against one.", "Its volume ends 8% smaller than in the measured structure from which it began. The calculation leaves out thermal and zero-point expansion.", "The strongest bonds, judged by their lengths, form separate C₈H₈O₂ and C₉H₇ON groups, and the shortest contact between those is H–O at 1.53 Å. Between atoms other than H it is O–O at 2.56 Å.", "No moments survive from a start with parallel spins.", "The band gap is indirect, from the zone-boundary point k = (0.5, 0, −0.5) to the zone-boundary point k = (0, 0.5, −0.5). The least direct gap lies at a point near k = (−0.63, 0.25, 0.28). Here k is in the reciprocal axes of the conventional cell."]}, "run_times": {"relaxation_and_ground_state": ["The learned potential PET-MAD, first guess at the structure, which DFT may not use (72 atoms): 56 s on 4 vCPUs (AMD EPYC).", "r²SCAN+rVV10 single point, 2 runs (72 atoms, 18 k-points, spin-polarised): 20 to 21 s each on 16 vCPUs.", "r²SCAN+rVV10 relaxation, 5 runs (72 atoms): from 12 s (18 k-points, 2 steps) to 49 s (18 k-points, 15 steps) on 16 vCPUs (AMD EPYC), summing to 2.1 min.", "r²SCAN+rVV10 single point with band energies, 2 runs (72 atoms, 18 k-points): 21 s (bands at 60 k-points) and 43 s (bands at 96 k-points) on 16 vCPUs (AMD EPYC).", "Together these used 65 vCPU-minutes."]}}